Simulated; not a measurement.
{"formula": "SrCl2", "space_group": "Fm-3m", "property": "the electronic permittivity and Born charges in a chosen functional, on the same structure", "method": {"name": "the electrons' response, starting from the crystal as relaxed in r²SCAN+rVV10", "program": "our DFT code", "settings": {"functional": "hse06"}, "run_in": "HSE06", "as_run": ["Our DFT code calculated the response to a field by perturbation theory in HSE06, on the structure from r²SCAN+rVV10."], "by_quantity": ["birefringence: HSE06, on the structure from r²SCAN+rVV10, of the electrons alone, at long wavelengths; in size", "electronic permittivity: HSE06, on the structure from r²SCAN+rVV10", "refractive index: HSE06, on the structure from r²SCAN+rVV10, of the electrons alone, at long wavelengths"], "in_general": "Perturbation theory in the chosen functional, with no U, gives the electrons' response to a uniform field, with local fields and exchange and correlation. The structure and magnetic order stay the ground state's, so a difference between functionals is the electrons' alone. Against about 20 crystals' measurements, the mean permittivity in PBEsol was typically 10% high, in r²SCAN 4% high and in HSE06 2% off, more at narrow gaps. Our DFT code, or in a repeat VASP, gives the permittivity and the Born charges, and our own scripts impose the crystal's symmetry and the charges' sum rule, and take square roots for the indices."}, "notes": ["Our DFT code calculated the response to a field by perturbation theory in HSE06, on the structure from r²SCAN+rVV10."], "structure": {"cell": {"a": 6.95}, "sites": [["Sr", "4a", 0, 0, 0], ["Cl", "8c", 0.25, 0.25, 0.25]], "relaxed_in": "r²SCAN+rVV10", "starting_structure": "a measured one from the Crystallography Open Database"}, "values": {"electronic_permittivity_in_HSE06": 2.76, "refractive_index_in_HSE06": 1.66, "birefringence_in_HSE06": 0}, "notes_on_the_results": {"notes": ["Electronic permittivity ε∞, with the ions held: 2.76. Well below the gap and above the vibrations, the mean gives a refractive index of 1.660.", "Born charges in e, as means over directions: Sr +2.47, Cl −1.23."]}, "run_times": {"this_calculation": ["Our DFT code, HSE06 single point (3 atoms, 3×3×3 k-mesh): 2 s on 16 vCPUs (Intel Xeon).", "Our DFT code, HSE06 DFPT permittivity and Born charges with their ground state (3 atoms, 3×3×3 k-mesh, 4×4×4 k-mesh for the field's response in a reduced basis, 3×3×3 k-mesh for the exact exchange in that response): 84 s on 16 vCPUs (Intel Xeon).", "Together these used 23 vCPU-minutes."]}}